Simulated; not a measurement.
{"formula": "TaFeRuAl", "space_group": "F-43m", "property": "refractive index and optical absorption", "method": {"name": "r²SCAN by independent particles, moved to HSE06's gap, without excitons, local fields, phonons or spin–orbit coupling", "program": "dft"}, "notes": ["The onsets share the error of HSE06's gap. In our tests on eight compounds of Cr, Fe, Co or Ni without moments, HSE06's gap was always wider than the measured one, by 0.5 to 2.3 eV, about as much as it lay above plain r²SCAN's.", "The remaining notes are on the crystal's structure and ground state.", "r²SCAN puts the magnetic metals Cr, Fe and Co too low in energy beside many of their compounds, so one that has been made can seem unstable, most of all where that element is among its competing phases.", "In an intermetallic compound, boride, carbide or silicide of a transition metal, the gap in r²SCAN can be too wide as well as too narrow."], "caution": "Some of these results are doubtful; see the notes after them.", "values": {"refractive_index_at_long_wavelengths": 4.71, "electronic_permittivity": 22.2, "refractive_index_at_589_nm": 5.51, "abbe_number": null, "onset_of_direct_absorption_at_1_per_μm_eV": 1.36, "onset_above_band_gap_eV": 0.18, "onset_of_direct_absorption_at_10_per_μm_eV": 1.66, "direct_absorption_at_589_nm_per_μm": 32, "efficiency_of_an_ideal_solar_cell_0.5_μm_thick_by_direct_absorption_percent": 27.7}, "structure": {"cell": {"a": 6.023}, "sites": [["Ta", "4a", 0, 0, 0], ["Fe", "4c", 0.25, 0.25, 0.25], ["Ru", "4d", 0.75, 0.75, 0.75], ["Al", "4b", 0.5, 0.5, 0.5]], "relaxed_in": "r²SCAN", "starting_structure": "a calculated one from the Open Quantum Materials Database"}, "ground_state": {"method": "r²SCAN", "program": "dft", "energy_above_hull_meV_per_atom": 31, "magnetic_order": "none"}, "notes_on_the_results": {"notes": ["The shift to HSE06's gap, of 0.68 eV, is probably set by d or f levels. It would then be false for the other transitions, and this spectrum far from the real one.", "Every transition is moved up by 0.68 eV, which makes the least direct gap 1.36 eV, as in HSE06. The band gap in HSE06 is 1.18 eV, and without phonons nothing is absorbed between the two.", "The transition across r²SCAN's least direct gap, at Γ, is allowed: its Kane energy 2|p|²/m is 1.29 eV, as a mean over polarisations. Several states lie at each end, and the Kane energy is summed over those at one end.", "Up to 8 eV, the mean ε₂, smoothed by 0.1 eV, has peaks of 34 at 3.4 eV and 31 at 4.2 eV.", "Light of 589 nm lies above the direct gap, so the index there is the real part of a complex one, which we haven't tested and which can change fast with the wavelength. The index doesn't rise from 656 nm to 486, where it is 5.83 and 5.31, so it has no Abbe number.", "Sunlight (AM1.5G) offers 40.9 mA/cm² above the band gap of 1.18 eV, of which a film 500 nm thick on a mirror, with no reflection at its front, absorbs 34.1 by direct transitions. With only the radiative loss of a perfect absorber with that gap, a film's efficiency would be 27.7%. That is as uncertain as the absorption near the edge.", "The shift exceeds the gap that it corrects, so the strength of the absorption near the edge is uncertain.", "Spin–orbit coupling, which is left out, narrows the least direct gap by 0.19 eV, and may move the onsets by as much."], "on_the_method": {"known_error": "In our test on pyrite, in which so large a shift was set by d levels, this method put the edge of absorption over 1 eV too high."}}, "run_times": {"this_property": ["HSE06 single point with band energies (4 atoms, 7×7×7 k-mesh, bands at 1 k-point): 9 s on 16 vCPUs (AMD EPYC).", "r²SCAN single point with independent-particle optics, 2 runs (4 atoms, 8×8×8 k-mesh): 7 s (1 k-point for the optics, 21 empty bands) and 15 s (28 empty bands, k·p interpolation between the k-points) on 4 vCPUs (AMD EPYC).", "Together these used 3.9 vCPU-minutes."]}}